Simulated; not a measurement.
{"material": "amorphous As₂₉Ge₁₉Si₁₁Se₄₁", "nominal_atomic_percent": {"As": 29.0, "Ge": 19.0, "Se": 41.0, "Si": 11.0}, "how_its_cells_were_made": "A learned potential (a NEP) cooled 6 melts of about 100 atoms (starting temperature 1200 K) at 0.7 K/ps, under 0.3 GPa, and another, PET-MAD, annealed them. VASP, in r²SCAN+rVV10 without spin, then relaxed each glass's atoms and volume at 0 K. The melts were cooled under a load, which was chosen to bring six trial glasses near their measured densities. So fast a quench leaves more disorder than a real glass has, and the composition may really crystallise or unmix.", "cells": 6, "density": {"method": "The volume that VASP's r²SCAN+rVV10 gave after the learned potential's quench.", "known_error": "It was about 4% under the measured density in 32 chalcogenide glasses and films.", "g_per_cm3": 4.24}, "thermal_conductivity": {"method": "Calculated by the harmonic theory of Allen and Feldman, in r²SCAN+rVV10 without spin, by our plane-wave PAW DFT code. That relaxed each cell's atoms again at its volume, to 0.003 eV/Å, and found its force constants by perturbation theory, at 300 eV and Γ. They were interpolated to 4×4×4 wavevectors, with the long-ranged forces of the Born charges. Those forces are left out in cell 1, where the filled and empty levels at that k-point, which may be a defect's, lie within 0.5 eV, and the levels there are smeared by 0.05 eV. A mode's diffusivity sums its couplings to the others by the heat flux, and we gave that sum's delta function a Gaussian's standard deviation of 0.46 to 0.5 meV, which is four spacings of the lower half of the modes. The modes have Bose–Einstein statistics, and the structure is frozen at every temperature. Anharmonicity, the long free paths of sound waves, any electrons' heat and a film's interfaces are left out.", "known_error": "It usually reads low, and it failed its check on changes. For about 35 chalcogenide glasses and films at room temperature, it gave a median of about 0.75 of the measured value, and 0.6 to 1.15 for eight in ten. Most bulk selenides read about 0.7, as did Ge₂Sb₂Te₅, the best-measured film, while one laboratory's films and two Te-rich glasses mostly read high. It followed the changes among bulk Ge–Ga–Se glasses, but among like tellurides it did worse than assuming none. Other temperatures are unchecked, and many such glasses soften or crystallise below 600 K.", "numerical_tests": "In tests on about ten chalcogenide cells, another k-point moved the value at 300 K by up to 4%, and the recommended 500 eV by about 1% at most. Leaving out the Born charges' forces lowered it by 2 to 6%. VASP's force constants, with our own sum, gave 7% more in one cell. Twice the atoms moved GeSe₂'s by −1 ± 3%.", "at_300_k_w_per_m_k": 0.165, "its_standard_error_over_the_cells": 0.003, "by_cell_at_300_k_w_per_m_k": {"1": 0.166, "2": 0.15, "3": 0.168, "4": 0.173, "5": 0.167, "6": 0.163}, "thermal_diffusivity_at_300_k_mm2_per_s": 0.119, "by_temperature_w_per_m_k": {"100 K": 0.146, "150 K": 0.157, "200 K": 0.161, "250 K": 0.163, "300 K": 0.165, "400 K": 0.166, "500 K": 0.167, "600 K": 0.167}}, "minimum_thermal_conductivity": {"method": "Cahill and Pohl's formula, for comparison, with the speeds of sound from Voigt's averages of VASP's r²SCAN+rVV10 elastic constants. For those a learned potential proposed how the ions follow a strain.", "known_error": "It reads high. For about 35 chalcogenides, the value at 300 K was a median 1.3 times the measured one, and 1.1 to 2.1 for eight in ten. Such cells' Young's moduli average about 14% under the measured ones, so the speeds are probably a little low.", "longitudinal_and_transverse_speeds_km_per_s": [2.72, 1.52], "at_300_k_w_per_m_k": 0.34, "at_high_temperature_w_per_m_k": 0.35}, "thermodynamics": {"method": "Our harmonic sums over the same r²SCAN+rVV10 modes of our DFT code, at constant volume.", "known_error": "They weren't checked against measurements. They leave out anharmonicity, expansion, the glass transition and the configurational entropy.", "heat_capacity_j_per_g_k": {"100 K": 0.221, "150 K": 0.272, "200 K": 0.3, "250 K": 0.316, "300 K": 0.326, "400 K": 0.336, "500 K": 0.341, "600 K": 0.344}, "vibrational_entropy_at_300_k_j_per_k_and_mole_of_atoms": 36.8, "zero_point_energy_mev_per_atom": 32.2}, "vibrations": {"method": "Our sums over the same harmonic r²SCAN+rVV10 modes and Allen–Feldman diffusivities of our DFT code, with the cells pooled. A participation ratio is 1 where all atoms share a mode's energy equally.", "known_error": "They weren't checked against measurements. In four cells of various glasses, VASP's wavenumbers agreed within about 5 cm⁻¹ (root mean square). So small a cell describes the lowest band poorly, and overstates a localised mode's participation ratio.", "columns": ["per cent of the modes", "their mean diffusivity in mm²/s", "per cent of the conductivity at 300 K", "their mean participation ratio at Γ", "per cent of the infrared intensity at Γ, by the Born charges of cells 2, 3, 4, 5 and 6"], "by_wavenumber_per_cm": {"0 to 50": [11.1, 0.367, 36.9, 0.41, 1.2], "50 to 100": [23.4, 0.191, 40.1, 0.43, 4.8], "100 to 150": [16.6, 0.098, 14.3, 0.38, 5.2], "150 to 200": [9.0, 0.031, 2.4, 0.16, 6.5], "200 to 250": [17.1, 0.025, 3.5, 0.15, 16.8], "250 to 300": [11.0, 0.021, 1.9, 0.11, 15.6], "300 to 350": [1.4, 0.003, 0.0, 0.04, 1.9], "350 to 400": [3.8, 0.013, 0.3, 0.03, 19.5], "400 to 450": [4.7, 0.013, 0.4, 0.03, 22.6], "450 to 500": [1.8, 0.006, 0.1, 0.03, 6.0]}}, "dielectric_response": {"method": "Perturbation theory in r²SCAN+rVV10 by our DFT code, on one shifted k-point, with the ions' part from the harmonic modes at Γ. One soft mode can dominate that part in a cell, so these are medians over cells 2, 3, 4, 5 and 6.", "known_error": "These weren't checked against measurements, and defect levels in a quenched cell's gap can inflate them. In 99 chalcogenide cells the electronic constant was a median 6% above that of a method in VASP, and the static one 9%. In cells 3, 4, 5 and 6, the program warned that the k-points may be too few for this response.", "electronic_dielectric_constant": 8.66, "static_dielectric_constant": 12.3, "mean_born_charges_e": {"As": 0.04, "Ge": 1.88, "Se": -1.51, "Si": 2.27}}, "run_times": ["r²SCAN+rVV10 relaxation, perturbation theory and Allen–Feldman sums in our DFT code (98 atoms): 744 s on 16 vCPUs (AMD EPYC).", "r²SCAN+rVV10 relaxation, perturbation theory with a field and Allen–Feldman sums in our DFT code, 5 runs (98 to 102 atoms): 748 to 1,237 s each on 16 vCPUs (AMD EPYC)."]}